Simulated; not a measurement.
{"material": "amorphous SiO₂/largely crystalline HfO₂ with an oxide layer of 75% Y and 25% Sc", "family": "dipole layers between amorphous silica and largely crystalline hafnia", "design": {"dopant": "Y", "codopant": "Sc", "share": 25}, "added_cations_1e14_per_cm2": {"Sc": 1.81, "Y": 5.44}, "method": "Learned potentials made this structure. NEP89 quenched the two films, and PET-MAD relaxed them, and then, with every mass set to 25 u, melted the middle of the stack at 5000 K, held it at 3200 K for 4.5 ps, cooled it to 1400 K in 9 ps and then to 100 K, and relaxed it. r²SCAN at 500 eV (PAW, Γ point, dipole correction) then relaxed it for up to 12 steps, towards 0.12 eV/Å. Atoms tagged 0 stayed where the potentials put them, and those tagged 2 moved as one body. The undoped stacks' and crystalline oxides' values were calculated beforehand in the DFT code, with the same PAW files. A threshold shift is the vacuum step of a blank, which is the same stack with a layer of HfO₂, less this stack's.", "check_against_measurements": "This method missed its check: for six elements, differences between mean shifts were 0.32 V off, where 0.25 was allowed and predicting no change gives 0.44. That supports a large change's direction, and not its size. The other quantities are unchecked. Measured with Sc alone, in other stacks: −0.05 V for a whole film of its oxide, with fixed charge taken out (Adachi et al., ECS Transactions 11(4), 157, 2007). Measured with Y alone, in other stacks: −0.14 V for 0.1 nm of its oxide, and −0.22 V for 0.7 nm (Zheng et al., IEEE Transactions on Electron Devices, 2022).", "limits": "There is no silicon channel, gate metal or fixed charge, and the layer was put at the interface by hand. The potentials have no explicit long-range electrostatics. PET-MAD's energies favour large dipoles more than r²SCAN's do, so it probably exaggerates differences between layers. The slab's free faces can set its gap. The melt's height is fixed by an assumed volume for each oxide, which the added thickness mostly repeats.", "note": "This is one small glass. Its step scatters from glass to glass by 0.6 to 1.2 V, depending on the layer, so only the mean of many is a prediction. A state's shares are as the DFT code divides it among the atoms, and another division would give other shares.", "zero_of_the_shifts": "The blank only adds HfO₂ to HfO₂, which should shift nothing, yet its vacuum step lies 0.26 ± 0.05 V from that of the stack with no layer, for an unknown cause. So the zero of these shifts is unsure by about that much, and those from the blank were mostly more negative than the measured ones.", "threshold_shift_of_all_cells_V": {"mean": -0.371, "standard_error": 0.071, "cells": 128, "mean_from_the_stack_with_no_layer": -0.106}, "r2SCAN": {"vacuum_step_hafnia_less_silica_eV": -0.328, "slab_gap_eV": 3.838, "highest_filled_state_shares": {"O": 0.94, "Si": 0.0, "Hf": 0.06, "Y": 0.0, "Sc": 0.0}, "lowest_empty_state_shares": {"O": 0.3, "Si": 0.0, "Hf": 0.23, "Y": 0.03, "Sc": 0.44}, "threshold_shift_V": -1.533, "largest_force_left_eV_per_angstrom": 0.09, "dopants": {"Sc": {"effective_coordination_number": 5.59, "oxygen_bond_angstrom": 2.133, "share_of_its_oxygens_on_Si": 0.0, "share_of_its_oxygens_on_Hf": 1.0}, "Y": {"effective_coordination_number": 5.59, "oxygen_bond_angstrom": 2.294, "share_of_its_oxygens_on_Si": 0.35, "share_of_its_oxygens_on_Hf": 0.69}}, "Si_O_Si_bridges": 42, "oxygens_on_one_Si": 12, "O_O_bonds": 0}, "structure_from_the_learned_potentials": {"cell_angstrom": [10.5, 10.5, 29.0], "elements": "O O O O Si O Si O O O O O Si O O Si Si Si O Si Si O O O Si O Si O O Si O O O Si O O O O O Si Si O O Si O O O O O Si Si O O O O O O Si Si O Si O O O Si Si O O Si O O Si O Hf Hf O O O O O O O O O O O O Hf O O Hf Hf O O O Hf Hf O O Hf O Hf Hf O Hf Hf Hf Hf O O Hf O Hf O O O O O O O O O O Hf O O O O Hf Hf Hf Hf O O O O Hf O Hf O O Hf O O O O O Y Sc Sc O Y O O O Y O O O Y O Y Y O", "tags": "01001111001000010100011011110001001000001110110010001011111100011010110121211222221112211222122211121112112111222212111121112122211212222221211111111111111111111111", "positions_angstrom": [[7.958, 3.794, 7.659], [6.207, 8.592, 10.038], [5.118, 6.359, 5.359], [9.864, 5.05, 6.108], [2.904, 9.689, 9.586], [0.859, 2.828, 9.838], [3.006, 4.782, 10.832], [0.347, 10.494, 14.346], [9.252, 0.925, 7.811], [0.346, 1.408, 5.678], [4.517, 5.317, 11.046], [6.62, 9.999, 7.673], [1.799, 3.466, 8.622], [5.679, 4.941, 7.448], [5.818, 0.955, 5.5], [8.012, 6.782, 11.826], [1.825, 1.175, 6.355], [6.942, 9.542, 11.165], [1.164, 7.209, 6.566], [4.845, 2.131, 6.051], [5.746, 4.946, 5.815], [6.374, 3.816, 9.759], [5.77, 3.431, 12.388], [1.703, 10.051, 6.361], [0.888, 1.37, 10.581], [5.622, 7.326, 14.278], [8.984, 6.139, 14.646], [0.622, 1.534, 12.166], [5.318, 7.782, 7.689], [0.31, 5.913, 7.14], [3.46, 8.271, 6.014], [2.507, 3.923, 12.092], [8.858, 8.914, 8.84], [5.643, 9.071, 8.622], [2.957, 8.597, 10.832], [2.117, 8.838, 8.439], [7.311, 4.863, 5.35], [4.976, 3.59, 5.299], [1.847, 2.175, 7.643], [2.095, 8.552, 6.841], [9.561, 7.552, 9.415], [7.762, 8.387, 12.012], [7.753, 0.178, 10.28], [9.296, 1.217, 6.181], [6.779, 5.704, 11.861], [3.112, 3.943, 9.429], [4.357, 10.012, 8.94], [9.771, 6.56, 8.166], [8.631, 6.627, 10.355], [6.4, 3.652, 8.132], [5.002, 7.804, 6.089], [8.697, 2.614, 5.605], [0.34, 7.965, 10.344], [8.28, 0.032, 5.632], [10.268, 0.358, 10.037], [9.031, 1.942, 13.887], [2.058, 6.085, 10.672], [8.972, 0.015, 9.163], [0.132, 1.453, 13.736], [1.624, 7.76, 12.774], [6.719, 10.214, 6.036], [3.318, 1.574, 5.777], [5.481, 2.404, 7.561], [2.759, 1.009, 16.458], [8.278, 2.335, 15.27], [8.514, 4.124, 6.163], [2.276, 0.558, 10.183], [6.064, 8.851, 5.411], [5.909, 4.47, 11.168], [10.339, 5.327, 14.997], [1.253, 4.799, 7.872], [1.664, 7.565, 11.186], [6.426, 2.449, 21.877], [6.944, 4.149, 17.114], [7.891, 2.446, 23.27], [5.865, 0.183, 15.534], [10.165, 4.229, 20.148], [1.173, 5.949, 21.881], [1.174, 9.453, 21.877], [1.176, 2.452, 21.887], [9.149, 9.462, 21.68], [3.938, 7.703, 23.636], [0.086, 2.586, 17.93], [9.043, 7.665, 15.195], [7.98, 3.895, 18.856], [6.744, 4.194, 23.699], [3.901, 9.463, 21.681], [3.948, 10.074, 15.887], [2.885, 6.353, 18.4], [3.936, 4.201, 23.647], [5.314, 7.697, 22.171], [7.896, 5.946, 23.269], [4.877, 10.136, 17.789], [1.499, 7.702, 23.689], [9.152, 2.45, 21.688], [5.308, 0.699, 22.169], [4.604, 2.522, 19.575], [2.413, 9.259, 18.843], [7.985, 0.812, 19.153], [0.058, 0.702, 22.172], [3.059, 8.432, 15.12], [6.79, 0.471, 17.455], [1.172, 7.595, 18.408], [6.749, 7.697, 23.695], [4.875, 6.175, 18.716], [4.242, 9.41, 19.521], [7.896, 9.451, 23.266], [9.312, 2.46, 19.555], [5.128, 0.657, 20.099], [8.006, 7.646, 19.764], [2.646, 5.949, 23.266], [6.423, 9.448, 21.881], [2.644, 2.45, 23.275], [9.183, 4.201, 23.643], [5.149, 4.4, 19.874], [1.492, 0.699, 23.698], [10.469, 0.743, 20.008], [7.575, 9.178, 17.687], [10.472, 7.53, 20.023], [10.434, 9.294, 18.008], [9.183, 0.698, 23.644], [2.159, 4.29, 16.27], [8.831, 3.571, 16.212], [8.868, 5.877, 19.558], [6.74, 0.699, 23.695], [3.889, 0.006, 13.887], [3.934, 0.702, 23.643], [1.495, 4.203, 23.701], [0.061, 7.702, 22.168], [8.92, 9.356, 19.373], [0.192, 4.312, 16.779], [0.06, 4.198, 22.175], [7.535, 5.581, 15.285], [9.15, 5.952, 21.684], [9.188, 7.703, 23.637], [3.903, 5.947, 21.683], [2.645, 9.454, 23.265], [3.901, 2.454, 21.689], [5.308, 4.195, 22.174], [4.968, 4.735, 16.652], [6.425, 5.945, 21.884], [2.351, 3.959, 14.066], [5.122, 7.703, 19.974], [6.759, 2.925, 15.024], [3.39, 5.689, 14.278], [2.976, 2.441, 18.605], [1.326, 7.301, 16.454], [5.555, 5.043, 14.181], [3.204, 6.576, 16.158], [3.672, 2.933, 16.675], [10.179, 5.835, 17.97], [1.245, 0.697, 18.155], [8.962, 6.242, 13.011], [6.927, 5.996, 17.958], [3.976, 2.97, 14.58], [4.113, 8.466, 13.149], [4.82, 7.478, 17.099], [0.896, 2.643, 14.544], [5.714, 2.45, 17.777], [5.503, 1.419, 13.603], [5.896, 10.2, 12.176], [0.655, 8.428, 14.685], [6.873, 7.647, 16.214], [8.268, 1.115, 16.297]]}, "structure_after_r2SCAN": {"cell_angstrom": [10.5, 10.5, 29.0], "elements": "O O O O Si O Si O O O O O Si O O Si Si Si O Si Si O O O Si O Si O O Si O O O Si O O O O O Si Si O O Si O O O O O Si Si O O O O O O Si Si O Si O O O Si Si O O Si O O Si O Hf Hf O O O O O O O O O O O O Hf O O Hf Hf O O O Hf Hf O O Hf O Hf Hf O Hf Hf Hf Hf O O Hf O Hf O O O O O O O O O O Hf O O O O Hf Hf Hf Hf O O O O Hf O Hf O O Hf O O O O O Y Sc Sc O Y O O O Y O O O Y O Y Y O", "tags": "01001111001000010100011011110001001000001110110010001011111100011010110121211222221112211222122211121112112111222212111121112122211212222221211111111111111111111111", "positions_angstrom": [[7.958, 3.794, 7.659], [6.234, 8.6, 10.026], [5.118, 6.359, 5.359], [9.864, 5.05, 6.108], [2.905, 9.7, 9.573], [0.86, 2.849, 9.827], [3.08, 4.855, 10.72], [0.533, 10.651, 14.388], [9.252, 0.925, 7.811], [0.346, 1.408, 5.678], [4.589, 5.408, 10.872], [6.62, 9.999, 7.673], [1.799, 3.466, 8.622], [5.679, 4.941, 7.448], [5.818, 0.955, 5.5], [8.058, 6.827, 11.773], [1.825, 1.175, 6.355], [7.001, 9.565, 11.119], [1.164, 7.209, 6.566], [4.845, 2.131, 6.051], [5.746, 4.946, 5.815], [6.429, 3.824, 9.74], [5.818, 3.518, 12.308], [1.703, 10.051, 6.361], [0.937, 1.388, 10.554], [5.828, 7.449, 14.175], [9.203, 6.214, 14.497], [0.816, 1.546, 12.138], [5.318, 7.782, 7.689], [0.31, 5.913, 7.14], [3.46, 8.271, 6.014], [2.61, 3.996, 11.98], [8.858, 8.914, 8.84], [5.643, 9.071, 8.622], [2.951, 8.64, 10.828], [2.117, 8.838, 8.439], [7.311, 4.863, 5.35], [4.976, 3.59, 5.299], [1.847, 2.175, 7.643], [2.095, 8.552, 6.841], [9.564, 7.554, 9.405], [7.873, 8.441, 11.942], [7.779, 0.217, 10.238], [9.296, 1.217, 6.181], [6.796, 5.786, 11.845], [3.146, 3.956, 9.352], [4.357, 10.012, 8.94], [9.771, 6.56, 8.166], [8.588, 6.624, 10.279], [6.4, 3.652, 8.132], [5.002, 7.804, 6.089], [8.697, 2.614, 5.605], [0.33, 7.963, 10.344], [8.28, 0.032, 5.632], [10.301, 0.369, 10.041], [9.259, 2.116, 13.724], [2.113, 6.144, 10.572], [9.009, 0.018, 9.162], [0.338, 1.577, 13.705], [1.622, 7.754, 12.752], [6.719, 10.214, 6.036], [3.318, 1.574, 5.777], [5.481, 2.404, 7.561], [3.079, 1.138, 16.301], [8.488, 2.493, 15.099], [8.514, 4.124, 6.163], [2.31, 0.599, 10.1], [6.064, 8.851, 5.411], [5.954, 4.553, 11.104], [10.563, 5.397, 14.8], [1.253, 4.799, 7.872], [1.674, 7.581, 11.173], [6.802, 2.601, 21.657], [7.207, 4.295, 16.98], [8.267, 2.599, 23.05], [6.102, 0.318, 15.364], [10.524, 4.37, 19.922], [1.549, 6.102, 21.66], [1.55, 9.606, 21.657], [1.552, 2.605, 21.667], [9.525, 9.615, 21.459], [4.313, 7.855, 23.416], [0.38, 2.712, 17.707], [9.282, 7.742, 15.03], [8.29, 4.034, 18.7], [7.119, 4.347, 23.479], [4.276, 9.616, 21.461], [4.216, 10.159, 15.77], [3.172, 6.487, 18.265], [4.312, 4.353, 23.427], [5.689, 7.85, 21.95], [8.272, 6.098, 23.049], [5.211, 10.252, 17.616], [1.874, 7.854, 23.469], [9.528, 2.602, 21.468], [5.683, 0.852, 21.949], [4.899, 2.657, 19.389], [2.736, 9.391, 18.574], [8.328, 0.95, 18.949], [0.433, 0.855, 21.952], [3.268, 8.539, 15.018], [7.09, 0.603, 17.296], [1.484, 7.713, 18.207], [7.125, 7.85, 23.475], [5.15, 6.315, 18.592], [4.534, 9.554, 19.329], [8.272, 9.603, 23.046], [9.653, 2.603, 19.352], [5.465, 0.8, 19.877], [8.353, 7.79, 19.549], [3.022, 6.102, 23.046], [6.799, 9.601, 21.66], [3.02, 2.603, 23.054], [9.559, 4.354, 23.423], [5.487, 4.532, 19.669], [1.868, 0.852, 23.478], [10.824, 0.885, 19.785], [7.9, 9.319, 17.479], [10.812, 7.71, 19.821], [10.759, 9.412, 17.733], [9.559, 0.851, 23.424], [2.428, 4.443, 16.124], [9.06, 3.696, 16.072], [9.17, 5.997, 19.372], [7.116, 0.852, 23.475], [4.046, 0.102, 13.79], [4.31, 0.855, 23.423], [1.871, 4.356, 23.481], [0.437, 7.854, 21.947], [9.27, 9.482, 19.148], [0.454, 4.444, 16.6], [0.436, 4.351, 21.955], [7.766, 5.691, 15.168], [9.526, 6.104, 21.463], [9.564, 7.856, 23.416], [4.279, 6.099, 21.463], [3.02, 9.606, 23.044], [4.276, 2.607, 21.468], [5.684, 4.348, 21.954], [5.207, 4.882, 16.48], [6.8, 6.098, 21.664], [2.544, 4.107, 13.953], [5.464, 7.878, 19.771], [6.974, 3.073, 14.853], [3.619, 5.822, 14.086], [3.269, 2.567, 18.438], [1.588, 7.288, 16.28], [5.769, 5.116, 14.087], [3.499, 6.665, 15.998], [3.947, 3.075, 16.519], [10.43, 5.972, 17.776], [1.534, 0.826, 17.903], [9.077, 6.263, 12.87], [7.172, 6.136, 17.812], [4.17, 3.109, 14.443], [4.29, 8.542, 13.065], [5.075, 7.62, 16.96], [1.11, 2.783, 14.479], [6.008, 2.592, 17.592], [5.637, 1.516, 13.492], [5.96, 10.217, 12.121], [0.848, 8.567, 14.671], [7.118, 7.772, 16.072], [8.509, 1.242, 16.081]]}, "run_times": ["melt and quench of 2 cells with the learned potential PET-MAD, 64 runs (164 atoms): 2,374 to 6,176 s each on 4 vCPUs (AMD EPYC, Intel Xeon).", "r²SCAN relaxation, 128 runs (164 atoms): 116 to 1,543 s each on 16 vCPUs (AMD EPYC, Intel Xeon).", "HSE06 single point, 4 runs (164 atoms): 417 to 856 s each on 16 vCPUs (AMD EPYC, Intel Xeon)."]}